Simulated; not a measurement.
{"title": "O₂ breaking its O–O bond, on bare W(110)", "sort": "an etchant's dissociation", "process": "chemical etching, by neutral molecules or atoms in a vacuum, with no ions, light or solvent", "equation": "the surface + O₂(g) → 2 O (each on 3 W)", "notation": "A star marks an atom that is bound to the rest of the solid, a dot a dangling bond, and (g) one molecule or atom in the gas.", "surface": "bare W(110).", "molecules": ["O₂, oxygen"], "series": [{"series": "A molecule breaks one of its bonds on a bare surface (the surface: bare W(110))", "what_changes": "the etchant", "here": "O₂"}, {"series": "A molecule breaks one of its bonds on a bare surface (the etchant: O₂)", "what_changes": "the surface and its site", "here": "bare W(110)"}], "method": {"slab": "The slab was cut from the bulk crystal, with 4 atomic layers. The lowest 2 are held at the bulk's places. For this record DFT relaxed all but the 32 held atoms of the slab's 64 (W₆₄), in a periodic cell of 10.95 by 10.95 Å at 109° (1.13 nm²) that is 22.5 Å high.", "dft": "Plane-wave PAW DFT, with a cutoff of 540 eV (around which the plane waves fade out), a 3×3 mesh of k-points centred on Γ, Gaussian smearing of 0.2 eV and a dipole correction. Each gas is one molecule in a box, at the same cutoff. Structures were converged on r²SCAN+rVV10's own forces, to 0.03 eV/Å unless a doubt says otherwise, by our optimiser, in which a learned potential only chooses the next point. Each energy is then a single point with a search for lower electronic states, magnetic ones included. The values in rev-vdW-DF2 and RPBE are such single points on r²SCAN+rVV10's structures, and not those methods' own minima or saddles. RPBE has no dispersion term, so can put a state that dispersion binds, as it does a large adsorbed molecule, far too high.", "search": "Paths were searched with the potential PET-MAD (PET-MAD-S 1.6, learned from r²SCAN without spin), with D3(BJ) added. From 3 choices of reacting atoms it relaxed 80 poses with the bonds half made, tried to climb from 16 of them to saddles, and drove the bonds from 10 other starts, and found 10 paths, repeats included. The choices were of these sorts: with only O drawn to W; with O drawn to W and O to W. One of the lowest paths was then tried in DFT. A lower path, or another reaction altogether, may exist. Any barrier between the gas and the path's start wasn't searched for in DFT. Beside those counts, a second search from 40 new starts, with another learned potential, offered DFT no further path. The lowest product was sought from poses of the whole gas, and then by 403 relaxations in another learned potential, with the fragments set down at random sites or as in like cases' products. DFT relaxed 4 of the forms that those searches gave. The times that are listed leave out those searches' runs on the potentials.", "zero_point_terms": "They are harmonic, from the vibrations of 3 atoms at and around the reacting bonds, with all the others held.", "warnings": "The optimiser's points go through the program's interface for dynamics, which can warn of a trajectory's energy whenever the search jumps to an unrelated structure. A real change of electronic state at a given structure shows against its single point, and is then listed as a doubt."}, "known_errors": ["This sort of step hasn't been checked against measurements. Where 17 saddles from the same search were set against experiments, mostly for small molecules on silicon and metals, r²SCAN+rVV10's energy from the gas was off by 0.38 eV on average (70% of their mean size), and too low in 16. In a related check of 14 measured bonds of H, O, Cl and I atoms to metals, r²SCAN+rVV10 overbound by a mean 12% (28% in the four with a halogen), where RPBE erred by 5%.", "In a random 44 steps with a whole barrier, a harder search from another seed moved that by a mean 0.04 eV (3%), and lowered no highest saddle by over 0.05 eV, but in two it found only a barrier 0.3 or 0.5 eV (5 or 48%) higher. Of eight with a partial or stray path, it lowered one by 1.05 eV (75% of those barriers' mean). Of 11 with no barrier, it gave a saddle in one. ", "Energies are electronic ones, extrapolated to no smearing, with no zero-point, thermal or entropy terms and no spin–orbit coupling. They hold for this slab and coverage, and the slab's size wasn't varied for this case."], "reacting_bonds": {"mechanism_searched": "One O–O bond parts. The halves were drawn towards open atoms of the surface, but are free to end anywhere, or to part further.", "site_and_mechanism": "with only O drawn to W", "bonds_to_break": ["O65–O66"], "pairs_that_the_search_drew_together": ["W49–O65"]}, "outcome": "No barrier was found along this path. DFT followed it downhill to the reacted state. It starts 0.12 eV below the reactants apart, with the gas's nearest atom 3.6 Å from one of the surface's. The gas can also stay whole, as the adsorbed complex, and the barrier from that is unknown.", "values": [{"quantity": "barrier from the path's start to its end", "definition": "No saddle was found, in r²SCAN+rVV10. The other methods didn't test that.", "eV": {"r²SCAN+rVV10": 0.0}}, {"quantity": "adsorption energy", "definition": "The energy of the adsorbed complex less that of the reactants apart. It's negative where the gas binds, before it reacts. Only places near the reacting sites were searched.", "eV": {"r²SCAN+rVV10": -1.39, "rev-vdW-DF2": -1.6, "RPBE": -1.14}, "agreement": "The slab's 2 methods with dispersion agree on the sign, and span 0.21 eV, or 15% of r²SCAN+rVV10's value. RPBE, without dispersion, has the same sign as r²SCAN+rVV10.", "zero_point_term_to_add_eV": {"r²SCAN+rVV10": 0.05}}, {"quantity": "reaction energy", "definition": "The energy of the path's end less that of the reactants apart. It's negative where the step releases energy. The product is the minimum in which this path ends, and may not be the lowest.", "eV": {"r²SCAN+rVV10": -8.95, "rev-vdW-DF2": -8.55, "RPBE": -7.54}, "agreement": "The slab's 2 methods with dispersion agree on the sign, and span 0.40 eV, or 4% of r²SCAN+rVV10's value. RPBE, without dispersion, has the same sign as r²SCAN+rVV10.", "zero_point_term_to_add_eV": {"r²SCAN+rVV10": 0.06}}], "notes": ["A separate search over sites and conformers found no product of this equation alone that lies more than 0.05 eV below this path's."], "states": {"about": "All of these are r²SCAN+rVV10's, unless a key names another method. An atom's number is its place in the cell, and a bonded neighbour is any atom within about 1.3 times the sum of the covalent radii, which at a saddle can be a mere contact. Energies count from the surface before the step, with any arriving gas far away. Stiff vibrations are the harmonic ones above 1300 cm⁻¹, of the atoms around the reacting bonds alone. Atoms' moments are Hirshfeld's. Where a molecule has no bound empty level, its LUMO is a state of its box. A d band's centre is taken from 10 eV below the Fermi level to 5 eV above. The dipole is the whole cell's, and is positive where its positive end is on top.", "in_order": [{"state": "the surface before the step", "is": "a minimum", "bonded_neighbours_Å": {"W49": "10 W at 2.68 to 3.16"}, "bader_charges_e": {"W49": -0.06}, "work_function_eV": 4.99, "d_band_centres_from_the_fermi_level_eV": {"W49": -0.2}, "dipole_e_Å": 0.06}, {"state": "the arriving gas", "is": "a molecule of O₂", "lengths_Å": {"O65–O66": 1.21}, "stiff_vibrations_per_cm": [1627], "bonded_neighbours_Å": {"O65": "O66 1.21", "O66": "O65 1.21"}, "bader_charges_e": {"O65": 0.0, "O66": 0.0}, "moments_muB": {"molecule": 2.0, "O65": 1.0, "O66": 1.0}, "homo_lumo_gap_eV": {"r²SCAN+rVV10": 3.44}}, {"state": "the adsorbed complex", "is": "a minimum off the path, the lowest that was found with the gas whole, which may lie at another site", "energy_eV": -1.39, "lengths_Å": {"O65–O66": 1.27, "O65–W49": 1.82, "O66–W49": 3.09}, "bonded_neighbours_Å": {"W49": "O65 1.82, 10 W at 2.77 to 3.26", "O65": "O66 1.27, W49 1.82", "O66": "O65 1.27"}, "bader_charges_e": {"W49": 0.48, "O65": -0.52, "O66": -0.19, "sum over the atoms from the gas": -0.71}, "work_function_eV": 5.47, "dipole_e_Å": -0.24}, {"state": "the path's start", "is": "no minimum, but the point from which DFT's free relaxation began, as the potential's search placed it", "energy_eV": -0.12, "lengths_Å": {"O65–O66": 1.21, "W49–O65": 3.6}}, {"state": "the path's end", "is": "a minimum", "energy_eV": -8.95, "lengths_Å": {"O65–O66": 2.79, "W49–O65": 2.04}, "bonded_neighbours_Å": {"W49": "O65 2.04, 10 W at 2.70 to 3.16", "O65": "W61 2.03, W49 2.04, W64 2.07", "O66": "W52 2.04, W64 2.05, W63 2.07"}, "bader_charges_e": {"W49": 0.33, "O65": -1.15, "O66": -1.15, "sum over the atoms from the gas": -2.31}, "work_function_eV": 5.0, "dipole_e_Å": 0.05, "other_bonds_since_the_reactants": "W52–O66, W61–O65, W63–O66, W64–O65 and W64–O66 formed"}]}, "structures": {"about": "Positions in Å of the reacting groups and the atoms that hold them, with the vacuum along +z. The minima and saddles are r²SCAN+rVV10's. The slab is periodic in its plane, so two bonded atoms may be printed a cell apart.", "the path's start": "W49 3.65 5.16 12.65; W52 4.56 2.58 12.64; W61 0.91 5.16 12.64; W63 2.74 0.00 12.64; W64 1.82 2.58 12.64; O65 2.94 5.02 16.17; O66 2.87 4.05 16.89", "the path's end": "W49 3.66 5.14 12.70; W52 4.65 2.50 12.68; W61 0.86 5.20 12.66; W63 2.75 0.02 12.70; W64 1.78 2.61 12.72; O65 2.21 4.28 13.86; O66 3.20 1.67 13.86"}, "run_times": ["search for the step's paths with the learned potential PET-MAD and D3(BJ) (66 atoms): 274 s on 16 vCPUs (Intel Xeon).", "starts for a second search with the learned potential PET-MAD and D3(BJ) (66 atoms): 120 s on 8 vCPUs (Intel Xeon).", "searches for saddles and their ends with a learned potential, and not DFT (66 atoms): 121 s on one shared H100.", "r²SCAN+rVV10 relaxation, with the learned potential PET-MAD choosing the steps, 5 runs (64 to 66 atoms): 171 to 1,029 s each on 16 vCPUs (AMD EPYC 9755, Intel Xeon 6975P-C).", "r²SCAN+rVV10 single point, with a search for lower electronic states, 8 runs (64 to 66 atoms): 538 to 863 s each on 16 vCPUs (AMD EPYC, AMD EPYC 9755, Intel Xeon 6975P-C).", "r²SCAN+rVV10 relaxation of a molecule in the DFT code, with the learned potential PET-MAD choosing the steps (2 atoms): 62 s on 8 vCPUs (AMD EPYC).", "r²SCAN+rVV10 single point of a molecule in the DFT code, with a search for lower electronic states (2 atoms): 50 s on 8 vCPUs (AMD EPYC).", "r²SCAN+rVV10 search for saddles and their ends in the DFT code, with the learned potential PET-MAD choosing the steps (66 atoms): 2,804 s on 16 vCPUs (AMD EPYC).", "a run of the DFT code that needed more memory (66 atoms): 459 s on 16 vCPUs (AMD EPYC).", "r²SCAN+rVV10 relaxation, with the learned potential PET-MAD choosing the steps (66 atoms): 463 s on 32 vCPUs (Intel Xeon).", "rev-vdW-DF2 single point of a molecule in the DFT code, with a search for lower electronic states (2 atoms): 35 s on 8 vCPUs (Intel Xeon).", "RPBE single point of a molecule in the DFT code, with a search for lower electronic states (2 atoms): 17 s on 8 vCPUs (Intel Xeon).", "rev-vdW-DF2 single point, with a search for lower electronic states (64 atoms): 483 s on 16 vCPUs (Intel Xeon).", "RPBE single point, with a search for lower electronic states (64 atoms): 390 s on 16 vCPUs (Intel Xeon).", "rev-vdW-DF2 single points on 2 structures in the DFT code, with a search for lower electronic states (66 atoms): 1,772 s on 16 vCPUs (Intel Xeon).", "RPBE single points on 2 structures in the DFT code, with a search for lower electronic states (66 atoms): 1,134 s on 16 vCPUs (Intel Xeon).", "r²SCAN+rVV10 force constants by finite differences in the DFT code, 3 runs (64 to 66 atoms): 313 to 930 s each on 16 vCPUs (Intel Xeon, Intel Xeon 6975P-C).", "r²SCAN+rVV10 force constants by finite differences in the DFT code (2 atoms): 119 s on 8 vCPUs (Intel Xeon)."]}